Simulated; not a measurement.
{"formula": "NaSrP", "space_group": "P-62m", "property": "infrared spectrum", "method": {"name": "r²SCAN+rVV10, from the harmonic vibrations at Γ and the Born charges, with the response to a field in r²SCAN", "program": "dft", "known_error": "In our tests of r²SCAN on 200 measured infrared and Raman lines of 41 crystals, half of the frequencies were within 1.6% and nine in ten within 7%, soft ones worst, but no intensity was compared with a measurement."}, "notes": ["By symmetry, the optical modes are 2A1′ + 2E″, seen in Raman spectra alone; 3A2″, seen in infrared spectra alone; 6E′, seen in both Raman and infrared spectra; and A1″ + 2A2′, seen in neither.", "Only a few kinds of bond are examined in naming a mode's motion, so it may also stretch others.", "The lines are at their harmonic, transverse frequencies. Stability away from Γ wasn't calculated. Intensities are areas, averaged over directions and for a mole of the formula as it's written. A relative one has the largest as 100, and is null where symmetry forbids the line. Brackets give the direction of the field that is absorbed. Only the main shares of the kinetic energy are given.", "The remaining notes are on the crystal's structure and ground state.", "The gap in r²SCAN+rVV10 is typically 20 to 30% too narrow, by our tests."], "caution": "Some of these results are doubtful; see the notes after them.", "structure": {"cell": {"a": 7.631, "c": 4.47}, "sites": [["Na", "3f", 0.2417, 0, 0], ["Sr", "3g", 0.5848, 0, 0.5], ["P", "1b", 0, 0, 0.5], ["P", "2c", "1/3", "2/3", 0]], "relaxed_in": "r²SCAN+rVV10", "starting_structure": "a calculated one from the Materials Project"}, "values": {"infrared_active_lines": 9, "strongest_line_cm-1": 198, "its_intensity_km_per_mol": 397, "total_intensity_km_per_mol": 1215, "highest_polar_longitudinal_frequency_cm-1": 291, "lines": [{"frequency_cm-1": 93, "symmetry": "E″", "relative_intensity": null, "raman_active": true, "kinetic_energy": "Sr 100%"}, {"frequency_cm-1": 93, "symmetry": "A1′", "relative_intensity": null, "raman_active": true, "kinetic_energy": "Sr 95%"}, {"frequency_cm-1": 111, "symmetry": "E′ (⊥ c)", "relative_intensity": 3, "raman_active": true, "kinetic_energy": "Sr 84%"}, {"frequency_cm-1": 125, "symmetry": "A2′", "relative_intensity": null, "raman_active": false, "kinetic_energy": "Sr 53%, Na 47%"}, {"frequency_cm-1": 143, "symmetry": "E′ (⊥ c)", "relative_intensity": 51, "raman_active": true, "kinetic_energy": "Sr 47%, P 31%, Na 22%"}, {"frequency_cm-1": 154, "symmetry": "A2″ (∥ c)", "relative_intensity": 1, "raman_active": false, "kinetic_energy": "Na 40%, P 39%, Sr 21%"}, {"frequency_cm-1": 168, "symmetry": "A2″ (∥ c)", "relative_intensity": 86, "raman_active": false, "kinetic_energy": "P 83%, Sr 17%"}, {"frequency_cm-1": 170, "symmetry": "A1″", "relative_intensity": null, "raman_active": false, "kinetic_energy": "P 100%"}, {"frequency_cm-1": 186, "symmetry": "A2′", "relative_intensity": null, "raman_active": false, "kinetic_energy": "Na 53%, Sr 47%"}, {"frequency_cm-1": 187, "symmetry": "E″", "relative_intensity": null, "raman_active": true, "kinetic_energy": "Na 100%", "motion": "stretches Na–P"}, {"frequency_cm-1": 190, "symmetry": "E′ (⊥ c)", "relative_intensity": 0, "raman_active": true, "kinetic_energy": "Na 90%"}, {"frequency_cm-1": 198, "symmetry": "E′ (⊥ c)", "relative_intensity": 100, "raman_active": true, "kinetic_energy": "P 74%, Na 23%", "motion": "stretches Na–P"}, {"frequency_cm-1": 210, "symmetry": "E′ (⊥ c)", "relative_intensity": 44, "raman_active": true, "kinetic_energy": "P 72%, Na 26%", "motion": "stretches Na–P"}, {"frequency_cm-1": 228, "symmetry": "A1′", "relative_intensity": null, "raman_active": true, "kinetic_energy": "Na 95%", "motion": "stretches Na–P"}, {"frequency_cm-1": 231, "symmetry": "E′ (⊥ c)", "relative_intensity": 0, "raman_active": true, "kinetic_energy": "P 91%", "motion": "stretches Na–P"}, {"frequency_cm-1": 252, "symmetry": "A2″ (∥ c)", "relative_intensity": 20, "raman_active": false, "kinetic_energy": "P 56%, Na 43%", "motion": "stretches Na–P"}]}, "ground_state": {"method": "r²SCAN+rVV10", "program": "dft", "energy_above_hull_meV_per_atom": 0, "magnetic_order": "none"}, "notes_on_the_results": {"notes": ["The second strongest line, at 168 cm⁻¹, is 86% as strong as the strongest, so a small error could make them change places.", "The Born charges, as means over directions and each element's atoms, are 0.92 for Na, 2.21 for Sr and −3.14 for P. A line's dipole needn't follow from the mean Born charges, since their principal values run from −3.62 to −2.37 for P."]}, "run_times": {"this_property": ["r²SCAN+rVV10 finite-difference Γ-point phonons with their ground state (9 atoms, 96 k-points): 44 s on 16 vCPUs (AMD EPYC).", "r²SCAN DFPT permittivity and Born charges with their ground state (9 atoms, 96 k-points, 225-point k-mesh for the density and further k-points of its own for the field's response): 23 s on 16 vCPUs (AMD EPYC).", "Together these used 18 vCPU-minutes."]}}